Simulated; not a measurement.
{"formula": "MgScRhO4", "space_group": "Imma", "property": "refractive index and optical absorption", "method": {"name": "r²SCAN by independent particles, moved to HSE06's gap, without excitons, local fields, phonons or spin–orbit coupling", "program": "dft"}, "notes": ["If this gap lies between the filled and the empty d levels of Rh, excitations within that shell can absorb light far below it.", "The onsets share the error of HSE06's gap. In our tests on 13 compounds of Ru, Rh or Os without moments, to which it gave under 2.3 eV, HSE06's gap was always wider than the measured one, by 0.35 eV on average.", "Coordinates of k are in the reciprocal axes of the conventional cell.", "The remaining notes are on the crystal's structure and ground state.", "In our tests on compounds of Rh, Ir, Pd, Pt or Au with oxygen or a halogen, the gap in r²SCAN was typically 30 to 50% narrower than HSE06's, which may itself be too wide."], "caution": "Some of these results are doubtful; see the notes after them.", "structure": {"cell": {"a": 6.171, "b": 6.168, "c": 8.376}, "sites": [["Mg", "4e", 0, 0.25, 0.6334], ["Sc", "4c", 0.25, 0.25, 0.25], ["Rh", "4a", 0, 0, 0], ["O", "8h", 0, 0.0215, 0.2471], ["O", "8i", 0.2249, 0.25, 0.9969]], "relaxed_in": "r²SCAN", "starting_structure": "a calculated one from the Alexandria database"}, "values": {"refractive_index_at_long_wavelengths": 2.11, "electronic_permittivity": 4.44, "refractive_index_at_589_nm": 2.17, "refractive_index_at_589_nm_by_polarisation": {"along a": 2.14, "along b": 2.23, "along c": 2.14}, "birefringence_at_long_wavelengths": 0.081, "birefringence_at_589_nm": 0.095, "abbe_number": 23, "onset_of_direct_absorption_at_1_per_μm_eV": 3.64, "onset_above_band_gap_eV": 0.78, "onset_of_direct_absorption_at_10_per_μm_eV": 4.19, "direct_absorption_at_589_nm_per_μm": 0, "efficiency_of_an_ideal_solar_cell_0.5_μm_thick_by_direct_absorption_percent": 0.8}, "ground_state": {"method": "r²SCAN", "program": "dft", "energy_above_hull_meV_per_atom": 9, "magnetic_order": "none"}, "notes_on_the_results": {"notes": ["The shift to HSE06's gap, of 1.48 eV, is probably set by d or f levels. It would then be false for the other transitions, and this spectrum far from the real one.", "Every transition is moved up by 1.48 eV, which makes the least direct gap 2.87 eV, as in HSE06. That is also its band gap.", "The transition across r²SCAN's least direct gap, at the zone-boundary point k = (0, 0, 1), is forbidden or nearly so: its Kane energy 2|p|²/m is under 0.01 eV. The first transition at that point whose mean Kane energy is 1 eV or more lies 2.97 eV higher.", "Direct absorption that is under 1 per μm, but can still matter in a thick piece, begins at the least direct gap of 2.87 eV.", "The polarisations' onsets lie close together: their spread, from where one reaches 1 per μm to where all do, is 0.06 eV.", "Up to 10 eV, the mean ε₂, smoothed, has peaks of 2.3 at 4.7 eV and 7.9 at 7.1 eV.", "Sunlight (AM1.5G) offers 2.6 mA/cm² above the band gap of 2.87 eV, of which a film 500 nm thick on a mirror, with no reflection at its front, absorbs 0.3. With only the radiative loss of a perfect absorber with that gap, a film's efficiency would be 0.8%. That is as uncertain as the absorption near the edge.", "The shift exceeds the gap that it corrects, so the strength of the absorption near the edge is uncertain."], "on_the_method": {"known_error": "In our test on pyrite, in which so large a shift was set by d levels, this method put the edge of absorption over 1 eV too high."}}, "run_times": {"this_property": ["HSE06 single point with band energies (14 atoms, 108 k-points, bands at 2 k-points): 36 s on 16 vCPUs (AMD EPYC).", "r²SCAN single point with independent-particle optics, 2 runs (14 atoms, 5×5×5 k-mesh): 15 s (1 k-point for the optics, 38 empty bands) and 2.4 min (58 empty bands) on 4 vCPUs (AMD EPYC).", "Together these used 20 vCPU-minutes."]}}